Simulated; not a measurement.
{"formula": "YZrBi", "space_group": "I4/mmm", "property": "a calculation that gave no result", "of": {"calculation": "the spins' linear response", "settings": {"transition": "Néel", "functional": "r2SCAN"}}, "method": {"name": "the spins' linear response, for the crystal as relaxed in r²SCAN+rVV10", "program": "dft"}, "caution": "The crystal's structure or ground state is in some doubt; see the notes after the results.", "structure": {"cell": {"a": 4.318, "c": 16.908}, "sites": [["Y", "4e", 0, 0, 0.176], ["Zr", "4c", 0, 0.5, 0], ["Bi", "4e", 0, 0, 0.3657]], "relaxed_in": "r²SCAN+rVV10", "starting_structure": "a calculated one, made by putting other elements into a structure from the Materials Project or the Crystallography Open Database and relaxing it with the learned potential PET-OMat"}, "ground_state": {"method": "r²SCAN+rVV10", "program": "dft", "energy_above_hull_meV_per_atom": 53, "magnetic_order": "antiferromagnetic"}, "notes_on_the_results": {"notes": ["The calculation in r²SCAN gave no ordering temperature. The response couldn't be completed, as happens where a moment dies on the finer mesh or the state is unstable, so there are no values.", "The remaining notes are on the crystal's structure and ground state.", "DFT often gives a metal weak moments that the real one lacks, so this one's may not be real.", "In its magnetic order, a distortion strains the crystal by up to 0.2%, which is averaged out in the structure that is given."]}, "run_times": {"this_calculation": ["r²SCAN single point (12 atoms, 60 k-points, spin-polarised, light settings): 38 s on 4 vCPUs (Intel Xeon).", "r²SCAN single point with exchange couplings, stopped by an error (12 atoms, 288 k-points, spin-polarised): 84 s on 16 vCPUs (AMD EPYC).", "Together these used 25 vCPU-minutes."]}}